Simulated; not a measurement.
{"formula": "UMn2Al10", "space_group": "Cmcm", "property": "electric field gradients and quadrupole couplings", "method": {"name": "r²SCAN", "program": "dft", "known_error": "In our tests on 74 crystals, none a known magnet or with a U, 83 quadrupole couplings lay typically 10% from the measured ones, but small ones can be far off, and in four salts with nearly degenerate d orbitals Fe's Mössbauer splittings were mostly 1.6 to 3 times too large."}, "notes": ["The gradients are for atoms at rest. Vzz is the tensor's principal value of largest size. A coupling is the size of eQVzz/h, for the isotope's tabulated quadrupole moment Q (Stone, IAEA, INDC(NDS)-0833, 2021). A site's number counts its element's sites in the structure's order.", "Spin–orbit coupling is left out, which can move the gradients at and beside U. In our tests it moved some heavy elements' by next to nothing, and Bi's in Bi₂Se₃ by over half.", "The remaining notes are on the crystal's structure and ground state.", "A partly filled 5f shell has several states in r²SCAN, and a calculation can end in one that is up to 0.1 eV per atom above the lowest, with another gap and another ranking of the magnetic orders. In our tests, r²SCAN's volumes for metals with moments on uranium ran from 4% too small to 7% too large.", "DFT can miss strong correlation in the 5f bands of uranium, so the real states at the Fermi level may be quite different.", "r²SCAN can give a metal moments that are too large, or that the real one lacks, and can choose the wrong order."], "caution": "Some of these results are doubtful; see the notes after them.", "values": {"sites": {"U": {"Vzz_1e21_V_per_m2": null}, "Mn": {"Vzz_1e21_V_per_m2": 1.29, "asymmetry": 0.39, "isotope": "55Mn", "quadrupole_coupling_size_MHz": 10.3, "highest_NQR_line_MHz": 3.0}, "Al1": {"Vzz_1e21_V_per_m2": -3.0, "asymmetry": 0.08, "Vzz_axis": "along b (towards a neighbouring Mn)", "isotope": "27Al", "quadrupole_coupling_size_MHz": 10.6, "highest_NQR_line_MHz": 3.19}, "Al2": {"Vzz_1e21_V_per_m2": 2.19, "asymmetry": 0.06, "Vzz_axis": "at 84° to its shortest bond (to Mn)", "isotope": "27Al", "quadrupole_coupling_size_MHz": 7.76, "highest_NQR_line_MHz": 2.33}, "Al3": {"Vzz_1e21_V_per_m2": 2.97, "asymmetry": 0.17, "Vzz_axis": "at 44° to its shortest bond (to Al)", "isotope": "27Al", "quadrupole_coupling_size_MHz": 10.5, "highest_NQR_line_MHz": 3.13}, "Al4": {"Vzz_1e21_V_per_m2": 0.56, "asymmetry": 0.87, "Vzz_axis": "at 25° to its shortest bond (to Al)", "isotope": "27Al", "quadrupole_coupling_size_MHz": 2.0, "highest_NQR_line_MHz": 0.54}, "Al5": {"Vzz_1e21_V_per_m2": 2.4, "asymmetry": 0.69, "Vzz_axis": "at 84° to its shortest bond (to Mn)", "isotope": "27Al", "quadrupole_coupling_size_MHz": 8.52, "highest_NQR_line_MHz": 2.37}}}, "structure": {"cell": {"a": 8.977, "b": 10.258, "c": 9.071}, "sites": [["U", "4c", 0, 0.1222, 0.25], ["Mn", "8d", 0.25, 0.25, 0], ["Al", "8e", 0.2273, 0, 0], ["Al", "8f", 0, 0.1579, 0.5986], ["Al", "8f", 0, 0.3763, 0.0482], ["Al", "8g", 0.1518, 0.6281, 0.25], ["Al", "8g", 0.2317, 0.3637, 0.25]], "relaxed_in": "r²SCAN", "starting_structure": "a calculated one from the Alexandria database"}, "ground_state": {"method": "r²SCAN", "program": "dft", "energy_above_hull_meV_per_atom": 0, "magnetic_order": "antiferromagnetic"}, "notes_on_the_results": {"notes": ["In 10²¹ V/m², Vzz comes out as −6.27 (asymmetry 0.59) at U. That isn't given as a value, since the f shell may be partly filled, and this calculation can't be relied on for which of its orbitals are filled.", "By Löwdin's projections, Al1's p orbital along the axis of Vzz holds 0.84 electrons, and the two across it 0.67 each on average; Al3's p orbital along the axis of Vzz holds 0.62 electrons, and the two across it 0.77 each on average; Al5's p orbital along the axis of Vzz holds 0.66 electrons, and the two across it 0.79 each on average. These counts move charge from anions to cations, so they compare only between sites with like neighbours, and to about 0.03 electron. In our tests an imbalance of under 0.2 electron followed the gradient poorly.", "At Mn, a coarser mesh of k-points may change the gradient by up to a quarter, or by 0.04 × 10²¹ V/m² where it is small.", "The gradients are those of the magnetic state, whose order, uneven filling of the orbitals or slight distortion can give a site a gradient or an asymmetry that the structure's symmetry forbids. Where it makes a site's atoms differ, the largest is given. Vzz runs from −3.00 to −2.86 at Al1. An NQR line leaves out the hyperfine field of that order, which would split it.", "Where the asymmetry is near 1, Vzz's sign and axis say little.", "The remaining notes are on the crystal's structure and ground state.", "The ground state's moments on uranium are the spins alone, without the orbital moments that spin–orbit coupling brings. The real moments on uranium, and their order, may be quite different, and in many such metals they vanish.", "In its magnetic order, a distortion shifts atoms by up to 0.06 Å, which is averaged out in the structure that is given."]}, "run_times": {"this_property": ["r²SCAN single point with electric field gradients, 2 runs (52 atoms, spin-polarised): 9.9 min (128 k-points) and 19 min (72 k-points) on 16 vCPUs (Intel Xeon).", "r²SCAN single point (52 atoms, 120 k-points, spin-polarised): 12 min on 16 vCPUs (Intel Xeon).", "Together these used 11 vCPU-hours."]}}